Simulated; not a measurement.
{"formula": "CoRu2Ga3", "space_group": "P4/mmm", "property": "magnetic moments under pressure", "method": {"name": "r²SCAN, from cells of slightly less and more volume with the shape and atoms relaxed, at 0 K", "program": "dft", "known_error": "In our tests of r²SCAN on three strongly magnetic metals, the net moment's fall with pressure was within 12% of the measured one in two of them, but three times too small in YFe₂, and in 29 crystals whose d ln m/d ln V was 1 or more, another meta-GGA found no magnetic order in half, and typically differed by a factor of two in the rest."}, "notes": ["The remaining notes are on the crystal's structure and ground state.", "r²SCAN puts the magnetic metals Cr, Fe and Co too low in energy beside many of their compounds, so one that has been made can seem unstable, most of all where that element is among its competing phases.", "r²SCAN can give a metal moments that are too large, or that the real one lacks, and can choose the wrong order."], "caution": "The crystal's structure or ground state is in some doubt; see the notes after the results.", "structure": {"cell": {"a": 2.967, "c": 8.819}, "sites": [["Co", "1a", 0, 0, 0], ["Ru", "2g", 0, 0, 0.326], ["Ga", "1d", 0.5, 0.5, 0.5], ["Ga", "2h", 0.5, 0.5, 0.1581]], "relaxed_in": "r²SCAN", "starting_structure": "a calculated one from the Alexandria database"}, "values": {"log_moment_slope_with_log_volume": 5.42, "hydrostatic_bulk_modulus_GPa": 199}, "ground_state": {"method": "r²SCAN", "program": "dft", "energy_above_hull_meV_per_atom": 54, "magnetic_order": "antiferromagnetic"}, "notes_on_the_results": {"notes": ["With 2% less and more volume (steps of 0.02 in ln V), and the shape and atoms relaxed, in the same magnetic order, the pressure changes by +4.21 and −3.77 GPa, which is a bulk modulus of 199 GPa. Each 1% of volume changes a by 0.36% and c by 0.29%.", "The integral of the spin density's size, which is 0.19 μB per atom, changes by −10.29% when squeezed and by +11.40% when stretched, so d ln m/d ln V is 5.42.", "The remaining notes are on the crystal's structure and ground state.", "In its magnetic order, a distortion strains the crystal by up to 0.6%, which is averaged out in the structure that is given."]}, "run_times": {"this_property": ["r²SCAN relaxation in a fixed cell, 6 runs (12 atoms, 528 k-points, spin-polarised): from 19 s (2 steps) to 34 s (3 steps) on 16 vCPUs (AMD EPYC), summing to 2.7 min."]}}